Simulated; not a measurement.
{"material": "amorphous Ge₄₀As₂₁Te₃₉", "nominal_atomic_percent": {"As": 21.0, "Ge": 40.0, "Te": 39.0}, "how_its_cells_were_made": "A learned potential (a NEP) cooled 6 melts of about 100 atoms (starting temperature 1200 K) at 0.7 K/ps, under 0.3 GPa, and another, PET-MAD, annealed them. VASP, in r²SCAN+rVV10 without spin, then relaxed each glass's atoms and volume at 0 K. The melts were cooled under a load, which was chosen to bring six trial glasses near their measured densities. So fast a quench leaves more disorder than a real glass has, and the composition may really crystallise or unmix.", "cell": "Number 3 of 6. One cell's values scatter about the glass's.", "atoms_in_the_cell": {"As": 20, "Ge": 39, "Te": 38}, "structure": {"method": "A learned potential's quench, last relaxed in r²SCAN+rVV10 by our DFT code.", "cubic_cell_side_angstrom": 14.049, "positions_angstrom": {"As": [[5.66, 8.35, 9.62], [8.89, 7.03, 1.4], [12.14, 2.84, 12.43], [11.54, 8.4, 12.53], [3.11, 8.81, 2.88], [6.75, 2.33, 5.65], [6.3, 10.75, 9.5], [11.11, 4.81, 13.42], [6.93, 7.8, 11.69], [5.84, 0.72, 3.95], [7.8, 12.36, 4.36], [5.45, 9.28, 13.06], [7.37, 8.67, 2.39], [9.46, 9.55, 11.93], [9.31, 13.66, 2.84], [10.29, 1.23, 12.96], [11.46, 14.03, 0.75], [12.94, 10.48, 12.97], [9.09, 4.97, 5.76], [5.55, 5.83, 4.37]], "Ge": [[12.61, 1.9, 8.71], [0.13, 2.57, 14.04], [4.71, 3.64, 5.16], [2.42, 0.73, 7.95], [10.25, 10.36, 9.67], [5.99, 0.1, 0.29], [13.19, 7.03, 1.83], [8.8, 10.11, 7.55], [3.47, 0.32, 0.21], [7.45, 1.07, 2.13], [5.62, 5.67, 12.27], [5.32, 11.4, 11.72], [7.33, 8.11, 7.82], [1.26, 13.47, 1.74], [7.22, 10.22, 0.46], [8.88, 10.22, 3.59], [6.11, 0.85, 7.55], [7.01, 6.11, 6.36], [9.24, 11.55, 13.62], [4.4, 3.8, 9.01], [10.98, 5.29, 10.89], [9.55, 5.62, 3.4], [2.74, 4.53, 1.22], [4.56, 10.9, 7.76], [0.64, 9.03, 2.58], [3.71, 10.96, 4.07], [11.08, 8.12, 0.9], [9.13, 3.35, 13.72], [3.43, 7.11, 4.63], [11.64, 2.22, 2.01], [0.58, 6.39, 6.35], [0.2, 10.59, 7.1], [12.34, 13.5, 8.6], [10.68, 6.57, 6.94], [13.98, 10.36, 10.69], [9.02, 12.37, 6.54], [2.35, 9.67, 8.1], [12.78, 5.28, 7.65], [1.53, 11.79, 5.23]], "Te": [[2.27, 9.18, 10.67], [12.12, 5.4, 3.6], [3.42, 5.43, 10.75], [11.65, 12.41, 6.33], [0.39, 5.62, 13.98], [13.55, 5.5, 10.16], [4.9, 1.4, 9.87], [3.08, 12.65, 12.24], [4.73, 6.17, 0.62], [6.83, 4.47, 8.43], [0.27, 1.9, 2.62], [8.35, 14.0, 8.46], [5.58, 11.9, 1.72], [7.94, 3.69, 2.04], [12.42, 9.06, 8.98], [0.89, 0.24, 5.64], [1.52, 5.3, 4.12], [13.81, 13.81, 13.53], [7.18, 13.24, 12.15], [3.0, 7.17, 7.29], [5.55, 9.6, 5.67], [1.16, 9.63, 14.03], [10.84, 10.59, 1.75], [13.7, 8.56, 5.35], [12.85, 2.96, 6.38], [10.19, 8.99, 5.52], [9.38, 6.93, 9.24], [10.9, 12.73, 10.61], [2.72, 2.74, 13.19], [2.75, 3.43, 6.98], [0.85, 2.15, 9.88], [4.49, 13.16, 6.42], [13.76, 11.52, 3.35], [10.4, 1.44, 4.34], [10.39, 2.91, 9.69], [7.0, 3.33, 12.13], [3.96, 2.35, 3.0], [0.64, 12.64, 9.49]]}}, "density": {"method": "The volume that VASP's r²SCAN+rVV10 gave after the learned potential's quench.", "known_error": "It was about 4% under the measured density in 32 chalcogenide glasses and films.", "g_per_cm3": 5.5}, "thermal_conductivity": {"method": "Calculated by the harmonic theory of Allen and Feldman, in r²SCAN+rVV10 without spin, by our plane-wave PAW DFT code. That relaxed the cell's atoms again at its volume, to 0.003 eV/Å, and found its force constants by perturbation theory, at 300 eV and Γ. They were interpolated to 4×4×4 wavevectors. The long-ranged forces of the Born charges are left out in this cell, where the filled and empty levels at that k-point, which may be a defect's, lie within 0.5 eV, and the levels there are smeared by 0.05 eV. A mode's diffusivity sums its couplings to the others by the heat flux, and we gave that sum's delta function a Gaussian's standard deviation of 0.38 meV, which is four spacings of the lower half of the modes. The modes have Bose–Einstein statistics, and the structure is frozen at every temperature. Anharmonicity, the long free paths of sound waves, any electrons' heat and a film's interfaces are left out.", "known_error": "It usually reads low, and it failed its check on changes. For about 35 chalcogenide glasses and films at room temperature, it gave a median of about 0.75 of the measured value, and 0.6 to 1.15 for eight in ten. Most bulk selenides read about 0.7, as did Ge₂Sb₂Te₅, the best-measured film, while one laboratory's films and two Te-rich glasses mostly read high. It followed the changes among bulk Ge–Ga–Se glasses, but among like tellurides it did worse than assuming none. Other temperatures are unchecked, and many such glasses soften or crystallise below 600 K.", "at_300_k_w_per_m_k": 0.18, "along_x_y_and_z_at_300_k_w_per_m_k": [0.179, 0.183, 0.176], "by_temperature_w_per_m_k": {"100 K": 0.164, "150 K": 0.173, "200 K": 0.177, "250 K": 0.178, "300 K": 0.18, "400 K": 0.181, "500 K": 0.181, "600 K": 0.181}}, "run_times": ["r²SCAN+rVV10 relaxation, perturbation theory and Allen–Feldman sums in our DFT code (97 atoms): 951 s on 16 vCPUs (AMD EPYC)."]}